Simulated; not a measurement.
{"formula": "W2Ru3Ir3", "space_group": "Pm", "property": "optical response and colour of a metal", "method": {"name": "r²SCAN", "program": "dft", "known_error": "In our tests on 21 metals, its reflectance near 633 nm missed the measured one by 4 percentage points in the median, but by 19 to 28 in copper, TiN and AuAl₂, and in an earlier test by 38 in VN."}, "notes": ["The spectrum is that of independent particles, without local fields or spin–orbit coupling. The free electrons' damping isn't calculated, but taken as 0.1 eV. The transitions between bands are smeared by 0.1 eV, and their lifetimes, which would smooth peaks and dips, are left out.", "A reflectance is a flat surface's at normal incidence, and the colour is that of its mirror reflection in daylight. They and ε are means over polarisations. The film is free-standing and has that mean ε, and the sunlight is AM1.5G. The sphere is far smaller than the wavelength, and a value for a range is a mean over photon energy.", "The lowest plasmon is taken as the first energy at which ε₁ rises through zero with an ε₂ under 2, or under 5 if that zero is sharp."], "structure": {"cell": {"a": 5.466, "b": 4.367, "c": 5.484, "beta": 119.74}, "sites": [["W", "1a", 0, 0, 0], ["W", "1b", 0.3325, 0.5, 0.6722], ["Ru", "1a", 0.5013, 0, 0.0058], ["Ru", "1a", 1, 0, 0.5057], ["Ru", "1b", 0.8356, 0.5, 0.6695], ["Ir", "1a", 0.5024, 0, 0.5039], ["Ir", "1b", 0.3366, 0.5, 0.1701], ["Ir", "1b", 0.8333, 0.5, 0.1703]], "relaxed_in": "r²SCAN", "starting_structure": "a calculated one from the Open Quantum Materials Database"}, "values": {"unscreened_plasma_energy_of_free_electrons_eV": 4.81, "least_unscreened_plasma_energy_over_polarisations_eV": 4.75, "polarisation_of_plasmon_and_onset": "none, as they are those of the mean ε", "lowest_plasmon_eV": null, "interband_onset_eV": null, "reflectance_percent": {"450 nm": 62, "550 nm": 61, "633 nm": 58, "650 nm": 58}, "permittivity_at_633_nm": {"ε1": 18, "ε2": 36}, "interband_ε2": {"0.5 eV": 63, "0.75 eV": 43, "1 eV": 35, "1.25 eV": 35, "1.5 eV": 39, "2 eV": 37, "3 eV": 40, "5 eV": 14}, "colour_CIELAB": {"L*": 82, "a*": -1, "b*": -1, "C*": 2}, "sunlight_absorbed_by_an_opaque_piece_percent": 38, "daylight_through_a_10_nm_film_percent": 9, "width_of_hyperbolic_range_eV": 0.0, "absorption_of_a_small_sphere_in_water_um2_per_um3": {"400 to 700 nm": 5.7, "700 to 1350 nm": 3.0}, "mean_interband_ε2_from_800_to_2500_nm": 41}, "ground_state": {"method": "r²SCAN", "program": "dft", "energy_above_hull_meV_per_atom": 0, "magnetic_order": "none"}, "notes_on_the_results": {"notes": ["The free electrons' plasma energy is 4.81 eV (4.8 along b, 4.8 at 58° from a and 4.8 at 29° from c). The mean ε₁ first rises through zero at 0.86 eV, but with an ε₂ of 42 that is too damped to count as a plasmon. The mean ε has no plasmon up to 24 eV.", "Up to 8 eV, the mean ε₂ of the transitions between bands has a local peak of 41 at 2.4 eV. It is already over 1 at 0.3 eV, the lowest energy that is looked at, so no onset is given.", "At 633 nm, depending on the polarisation, the reflectance runs from 55 to 63%, a contrast of 8 points.", "The absorption of a small sphere of it in water has no strong, clear peak between 0.5 and 5 eV, but rises to 28 μm² per μm³ by 5 eV. The sphere's plasmon needs ε₁ near −3.5 and a small ε₂.", "From 2.49 eV to 3.35 eV, ε₁ is negative for one polarisation and positive for another, and that is the widest of several such stretches. But to count as hyperbolic it has to be larger in size than ε₂ in both, and no such range is 0.05 eV wide. Within that stretch it comes nearest at 3.02 eV, where ε is −6.9 + 37i along b and 7.8 + 41i at 46° from c."]}, "run_times": {"this_property": ["r²SCAN single point with independent-particle optics (8 atoms, 560 k-points, 280-point k-mesh for the optics, 141 bands, k·p interpolation between the k-points): 3.4 min on 4 vCPUs (AMD EPYC)."]}}